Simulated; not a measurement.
{"formula": "La3Ru4Si12", "space_group": "Cmce", "property": "Mössbauer parameters", "of": {"nucleus": "99Ru"}, "method": {"name": "r²SCAN", "program": "dft", "known_error": "In our tests its isomer shifts missed 11 measured ones by 0.06 mm/s on average, of a range of 1.9."}, "notes": ["The parameters are for atoms at rest. Velocities are for the γ ray of 89.4 keV. The coupling is eQVzz, for the excited level's tabulated quadrupole moment Q of +231 mb (Stone, IAEA, INDC(NDS)-0833, 2021). A site's number counts its element's sites in the structure's order.", "The isomer shift is against Ru metal, from the density at the nucleus by a straight line that is fitted to the measured shifts of 11 sites. Four of those are complex ions, which we calculated in salts of our own choice. We haven't compared this nucleus's calculated couplings with measured ones."], "structure": {"cell": {"a": 18.662, "b": 8.314, "c": 8.317}, "sites": [["La", "4a", 0, 0, 0], ["La", "8e", 0.25, 0.2464, 0.25], ["Ru", "8d", 0.1673, 0, 0], ["Ru", "8f", 0, 0.1251, 0.6251], ["Si", "8d", 0.2948, 0, 0], ["Si", "8f", 0, 0.1639, 0.3361], ["Si", "16g", 0.1167, 0.0038, 0.7241], ["Si", "16g", 0.1167, 0.2241, 0.5041]], "relaxed_in": "r²SCAN", "starting_structure": "a guess, made by putting other elements into another crystal's structure, and relaxing or resizing it with learned potentials"}, "values": {"sites": {"Ru1": {"isomer_shift_mm_per_s": -0.33, "quadrupole_coupling_mm_per_s": -0.46, "Vzz_1e21_V_per_m2": -5.94, "asymmetry": 0.18, "Vzz_axis": "along a (towards a neighbouring Si)"}, "Ru2": {"isomer_shift_mm_per_s": -0.34, "quadrupole_coupling_mm_per_s": 0.33, "Vzz_1e21_V_per_m2": 4.23, "asymmetry": 0.41, "Vzz_axis": "at 37° to its shortest bond (to Si)"}}, "mean_isomer_shift_mm_per_s": -0.34}, "ground_state": {"method": "r²SCAN", "program": "dft", "energy_above_hull_meV_per_atom": 65, "magnetic_order": "none"}, "notes_on_the_results": {"notes": ["By Löwdin's projections, Ru1's d orbitals hold 7.54 electrons, and dxy + dx²−y² − (dxz + dyz)/2 − dz² is −0.17, with z along the axis of Vzz; Ru2's d orbitals hold 7.56 electrons, and dxy + dx²−y² − (dxz + dyz)/2 − dz² is +0.09, with z along the axis of Vzz. These counts move charge from anions to cations, so they compare only between sites with like neighbours, and to about 0.03 electron. A positive imbalance makes Vzz more positive, but uneven p orbitals, which aren't counted, often outweigh it."]}, "run_times": {"this_property": ["r²SCAN single point with electric field gradients, 2 runs (38 atoms): 31 s (90 k-points) and 40 s (200 k-points) on 16 vCPUs (Intel Xeon).", "r²SCAN single point (38 atoms, 144 k-points): 63 s on 16 vCPUs (Intel Xeon).", "Together these used 36 vCPU-minutes."]}}